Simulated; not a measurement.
{"formula": "Hg3MnTe4", "space_group": "P-43m", "property": "Bader charges", "method": {"name": "r²SCAN+rVV10, with Bader's analysis of the density", "program": "our DFT code", "known_error": "In our tests on over 100 crystals, our DFT code's and VASP's mean charges of an element differed by 0.01 e in the median, and by about 0.3 e at most, in perchlorates, where our DFT code's match a calculation with all the electrons."}, "notes": ["A Bader charge is not an oxidation state: in a salt it's usually smaller, and in an alloy it also counts how the atoms share the space.", "Our own script averages the atoms' charges, and gives any maximum of the density on a bond between two like atoms of a non-metal or metalloid to those atoms.", "The values leave out spin–orbit coupling.", "The remaining notes are on the crystal's structure and ground state.", "The ground state's band edges weren't searched for again with spin–orbit coupling, so its gap with that may be too wide. The ground state's two gaps alone don't show whether spin–orbit coupling has inverted the bands.", "Without a U, the gap in r²SCAN+rVV10 of a compound with moments on an open d shell can be several times too narrow.", "With spin–orbit coupling a gap in r²SCAN+rVV10 is usually too narrow, unless the bands are inverted, so it needn't be nearer the real one than the gap without.", "r²SCAN+rVV10 can choose the wrong magnetic order, or give one to a crystal that really has none."], "values": {"mean_charges_e": {"Hg": 0.18, "Mn": 0.96, "Te": -0.37}, "mean_basin_volumes_Å3": {"Hg": 29.7, "Mn": 17.7, "Te": 40.9}}, "structure": {"cell": {"a": 6.463}, "sites": [["Hg", "3c", 0, 0.5, 0.5], ["Mn", "1a", 0, 0, 0], ["Te", "4e", 0.2432, 0.2432, 0.2432]], "relaxed_in": "r²SCAN+rVV10", "starting_structure": "a calculated one, made by putting other elements into a structure from the Materials Project or the Crystallography Open Database and relaxing it with the learned potential PET-OMat"}, "ground_state": {"method": "r²SCAN+rVV10", "program": "our DFT code", "energy_above_hull_meV_per_atom": 13, "magnetic_order": "antiferromagnetic"}, "run_times": {"this_property": ["Our DFT code, r²SCAN+rVV10 single point with Bader charges (16 atoms, 216 k-points, spin-polarised): 36 s on 16 vCPUs (AMD EPYC)."]}}